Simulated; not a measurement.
{"formula": "MoCoRu2", "space_group": "P4/mmm", "property": "electric field gradients and quadrupole couplings", "method": {"name": "r²SCAN", "program": "dft", "known_error": "In our tests on 74 crystals, none a known magnet or with a U, 83 quadrupole couplings lay typically 10% from the measured ones, but small ones can be far off, and in four salts with nearly degenerate d orbitals Fe's Mössbauer splittings were mostly 1.6 to 3 times too large."}, "notes": ["The gradients are for atoms at rest. Vzz is the tensor's principal value of largest size. A coupling is the size of eQVzz/h, for the isotope's tabulated quadrupole moment Q (Stone, IAEA, INDC(NDS)-0833, 2021).", "The remaining notes are on the crystal's structure and ground state.", "r²SCAN puts the magnetic metals Cr, Fe and Co too low in energy beside many of their compounds, so one that has been made can seem unstable, most of all where that element is among its competing phases.", "r²SCAN can give a metal moments that are too large, or that the real one lacks, and can choose the wrong order."], "caution": "Some of these results are doubtful; see the notes after them.", "values": {"sites": {"Mo": {"Vzz_1e21_V_per_m2": -0.71, "asymmetry": 0.31, "isotope": "95Mo", "quadrupole_coupling_size_MHz": 0.376, "highest_NQR_line_MHz": 0.111}, "Co": {"Vzz_1e21_V_per_m2": 3.26, "asymmetry": 0.55, "Vzz_axis": "at right angles to c", "isotope": "59Co", "quadrupole_coupling_size_MHz": 33.1, "highest_NQR_line_MHz": 6.88}, "Ru": {"Vzz_1e21_V_per_m2": 2.19, "asymmetry": 0.38, "isotope": "101Ru", "quadrupole_coupling_size_MHz": 24.3, "highest_NQR_line_MHz": 7.09}}}, "structure": {"cell": {"a": 3.778, "c": 3.717}, "sites": [["Mo", "1a", 0, 0, 0], ["Co", "1c", 0.5, 0.5, 0], ["Ru", "2e", 0, 0.5, 0.5]], "relaxed_in": "r²SCAN", "starting_structure": "a calculated one from the Alexandria database"}, "ground_state": {"method": "r²SCAN", "program": "dft", "energy_above_hull_meV_per_atom": 109, "magnetic_order": "antiferromagnetic"}, "notes_on_the_results": {"notes": ["By Löwdin's projections, Co's d orbitals hold 7.73 electrons, and dxy + dx²−y² − (dxz + dyz)/2 − dz² is +0.12, with z along the axis of Vzz. These counts move charge from anions to cations, so they compare only between sites with like neighbours, and to about 0.03 electron. A positive imbalance makes Vzz more positive, but uneven p orbitals, which aren't counted, often outweigh it.", "At Mo and Ru, a coarser mesh of k-points may change the gradient by up to a quarter, or by 0.04 × 10²¹ V/m² where it is small.", "The gradients are those of the magnetic state, whose order, uneven filling of the orbitals or slight distortion can give a site a gradient or an asymmetry that the structure's symmetry forbids. Where it makes a site's atoms differ, the largest is given. Vzz runs from +1.92 to +2.19 at Ru. An NQR line leaves out the hyperfine field of that order, which would split it.", "The remaining notes are on the crystal's structure and ground state.", "In its magnetic order, a distortion strains the crystal by up to 0.7%, which is averaged out in the structure that is given."]}, "run_times": {"this_property": ["r²SCAN single point with electric field gradients, 2 runs (8 atoms, spin-polarised): 43 s (1,764 k-points) and 75 s (3,808 k-points) on 16 vCPUs (AMD EPYC).", "r²SCAN single point (8 atoms, 2,000 k-points, spin-polarised): 52 s on 16 vCPUs (AMD EPYC).", "Together these used 45 vCPU-minutes."]}}